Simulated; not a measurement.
{"formula": "TiNbAl6", "space_group": "P4/mmm", "property": "relaxed structure and formation energy", "method": {"name": "r²SCAN", "program": "dft", "known_error": "On alloys and other crystals with few anions or none in our tests, it missed measured formation enthalpies by 0.05 eV per atom and volumes by 1.5% on average. Its competing phases and elements may have used any of our builds. Put on one zero, their energies agreed within 0.13 meV per atom in nine of ten, but about one magnetic run in fifty ended in another state."}, "notes": ["A learned potential took the relaxation's first steps, and DFT finished it. No distortion of lower symmetry was looked for, except any that an order of spins or orbitals brings, so the crystal may be unstable against one.", "The hull is built from a list of measured and predicted phases of these elements, in the same method. Most of those were relaxed by a learned potential and then loosely by DFT, which in a few left the potential's cell as it was.", "In our tests the cohesive energies of 22 transition metals missed by 0.4 eV per atom on average, and a compound carries its elements' errors in proportion.", "The states at the Fermi level are averaged over about 0.1 eV.", "A label such as Al1 counts that element's sites, in the structure's order.", "The formation energy is relative to ω-Ti (lower in r²SCAN than its usual form), bcc Nb and fcc Al.", "Our list of phases has no other structure of this formula, so none was compared."], "structure": {"cell": {"a": 3.825, "c": 8.592}, "sites": [["Ti", "1a", 0, 0, 0], ["Nb", "1d", 0.5, 0.5, 0.5], ["Al", "1b", 0, 0, 0.5], ["Al", "1c", 0.5, 0.5, 0], ["Al", "4i", 0, 0.5, 0.2483]], "relaxed_in": "r²SCAN", "before_relaxation": {"source": "a guess, made by putting other elements into another crystal's structure, and relaxing or resizing it with learned potentials", "space_group": "P4/mmm", "cell": {"a": 3.83, "c": 8.556}, "sites": [["Ti", "1a", 0, 0, 0], ["Nb", "1d", 0.5, 0.5, 0.5], ["Al", "1b", 0, 0, 0.5], ["Al", "1c", 0.5, 0.5, 0], ["Al", "4i", 0, 0.5, 0.2492]]}}, "values": {"formation_energy_eV_per_atom": -0.454, "energy_above_hull_meV_per_atom": 7, "cohesive_energy_eV_per_atom": 4.54, "band_gap_eV": 0.0, "states_at_fermi_level_per_eV_per_atom": 0.26, "unenhanced_sommerfeld_coefficient_mJ_per_K2_per_mol_of_atoms": 0.62, "density_g_per_cm3": 4.0, "volume_Å3_per_atom": 15.71, "magnetic_order": "none", "dimensions_of_bonding": 3, "is_polar": false, "nearest_neighbours_Å": {"Al–Al": 2.7, "Nb–Al": 2.7, "Ti–Al": 2.7}, "neighbours": {"Ti": "12 Al (4 at 2.70 and 8 at 2.87 Å) [cuboctahedron]", "Nb": "12 Al (4 at 2.70 and 8 at 2.89 Å) [cuboctahedron]", "Al1": "4 Nb at 2.70 Å and 8 Al at 2.89 Å [cuboctahedron]", "Al2": "4 Ti at 2.70 Å and 8 Al at 2.87 Å [cuboctahedron]", "Al3": "8 Al (4 at 2.70, 2 at 2.87 and 2 at 2.89 Å), 2 Ti at 2.87 Å and 2 Nb at 2.89 Å [cuboctahedron]"}, "shortest_distances_of_other_pairs_Å": {"Ti–Ti": 3.82, "Nb–Nb": 3.82}, "lowest_mixture_of_other_formulas": [{"formula": "NbAl3", "space_group": "I4/mmm", "share_of_atoms": 0.5, "formation_energy_eV_per_atom": -0.481, "structure_is_from": "the Materials Project"}, {"formula": "TiAl3", "space_group": "I4/mmm", "share_of_atoms": 0.5, "formation_energy_eV_per_atom": -0.44}], "energy_above_that_mixture_meV_per_atom": 7}, "notes_on_the_results": {"notes": ["The relaxed crystal is itself among the listed phases, one built by analogy with a form of TiTaAl₆.", "No lower state came from starting with parallel or opposed spins."]}, "run_times": {"relaxation_and_ground_state": ["The learned potential PET-MAD, first guess at the structure, which DFT may not use (8 atoms): 11 s on 4 vCPUs (AMD EPYC).", "r²SCAN single point, 8 runs: from 5 s (8 atoms, 256 k-points, light settings) to 16 s (16 atoms, 128 k-points, spin-polarised, light settings) on 4 vCPUs (AMD EPYC), summing to 79 s.", "r²SCAN single point (16 atoms, 128 k-points, spin-polarised, light settings): 8 s on 16 vCPUs (AMD EPYC).", "r²SCAN relaxation (8 atoms, 294 k-points, 5 steps): 10 s on 4 vCPUs (AMD EPYC).", "r²SCAN single point with band energies (8 atoms, 384 k-points, bands at 178 k-points): 10 s on 4 vCPUs (AMD EPYC).", "Together these used 9.5 vCPU-minutes."]}}